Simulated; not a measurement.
{"series": "Steps on Rh(100)", "what_changes": "the step's direction", "about": "These values are gathered from the members' own records, and the series may have further members that aren't given here. A pair of members is compared in the methods that have both. The methods disagree on it if two put it in opposite orders, each by more than any stated margin, and it's otherwise too close to tell if one is within that margin. Signs are counted likewise. A percentage is null where the mean size is within the margin. Agreement between methods doesn't show that they're right.", "quantities": [{"quantity": "the step's energy with the widest terraces calculated, in meV/Å", "methods_and_checks": ["Single points in VASP on PBEsol's structures, each stretched to the method's own bulk lattice, at 0 K and with no reconstruction. The slabs are about 18 Å thick, with 0.3 eV of smearing. The method missed our check against eight measured ratios of step energies, with a median error of 14% in r²SCAN+rVV10."], "members": [{"member": "the step along [010]", "note": "Of the (701) face: In r²SCAN+rVV10, spin lowers the thinner slab by 4 meV for each period of step, so that method's values, which are without spin, aren't of its lowest state. The other methods weren't tried with spin.", "r²SCAN+rVV10": 119.1, "PBEsol": 125.6, "RPBE": 91.9, "LDA": 135.1}, {"member": "the step along [011]", "note": "Of the (701) face: In r²SCAN+rVV10, spin lowers the thinner slab by 4 meV for each period of step, so that method's values, which are without spin, aren't of its lowest state. The other methods weren't tried with spin.", "r²SCAN+rVV10": 83.1, "PBEsol": 86.5, "RPBE": 61.3, "LDA": 93.0}], "agreement": {"margin": 3.0, "all methods": {"on_each_member's_sign": {"agree": 2, "disagree": 0}, "on_each_pair's_order": {"agree": 1, "disagree": 0}}, "PBEsol against r²SCAN+rVV10": {"on_each_member's_sign": {"agree": 2, "disagree": 0}, "on_each_pair's_order": {"agree": 1, "disagree": 0}, "mean_difference": 4.95, "mean_absolute_difference_as_percent_of_the_mean_size": 4.9, "mean_absolute_difference_in_changes_between_members_as_percent_of_their_mean_size": 8.6}, "RPBE against r²SCAN+rVV10": {"on_each_member's_sign": {"agree": 2, "disagree": 0}, "on_each_pair's_order": {"agree": 1, "disagree": 0}, "mean_difference": -24.5, "mean_absolute_difference_as_percent_of_the_mean_size": 24.2, "mean_absolute_difference_in_changes_between_members_as_percent_of_their_mean_size": 15.0}, "LDA against r²SCAN+rVV10": {"on_each_member's_sign": {"agree": 2, "disagree": 0}, "on_each_pair's_order": {"agree": 1, "disagree": 0}, "mean_difference": 13.0, "mean_absolute_difference_as_percent_of_the_mean_size": 12.8, "mean_absolute_difference_in_changes_between_members_as_percent_of_their_mean_size": 16.9}}}]}